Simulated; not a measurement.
{"material": "amorphous Si₀.₇Ca₀.₃O₁.₀₃N₀.₄₄ on GaN", "family": "amorphous insulators on GaN and silicon carbide", "design": {"channel": "GaN", "host": "Si", "guest": "Ca", "share": 0.3, "nitrogen": 0.3}, "what": "one periodic stack of amorphous Si₀.₇Ca₀.₃O₁.₀₃N₀.₄₄ and GaN(0001), with two interfaces", "formula": "Ca15Ga120H18N144O58Si35", "method": "Quenched from the melt with the learned potential PET-MAD, and partly relaxed in r²SCAN with the channel's inner planes held. The barriers use this stack's line-up, HSE06 edges for the channel, and dielectric-dependent PBE0 edges for the vibrating glass. The channel is two mirrored halves, whose backs are capped with hydrogen and face each other across a gap.", "check_against_measurements": {"summary": "Barriers for holes were compared with 18 photoemission values from three groups, mostly of simple oxides on GaN. A change of insulator within one group's values was 0.63 eV off, against 1.03 eV for predicting no change, but among the metal oxides alone it was hardly better than predicting no change. Barriers for electrons failed the same check (1.6 eV off, no better than no change), and oxynitrides, the interface's own dipole and the other properties are unchecked.", "properties": {"barrier for holes": {"bar": "missed, with an error in a change of 0.63 eV, where 0.5 was allowed and predicting no change gives 1.03", "least_change_taken_as_resolved": "0.65 eV"}}, "failed": {"barrier for electrons": "an error in a change of 1.63 eV, against a bar of 0.50 and 1.60 for predicting no change"}}, "known_limit": "Against 12 measured cases on GaN and SiC, ten of this method's conduction edges were within about 0.8 eV, as often high as low. MgO's was about 3 eV too low, and that of an oxide of Al and Ti 1.5 eV too high. So a change in the barrier for electrons between insulators was no better than predicting none.", "caveats": ["By our own rule, a cell is partly crystallised if its cations' strongest Bragg peak is over half a perfect crystal's. Glassy ones have 0.15 to 0.4 of it, and some lie between.", "The hybrid's gaps of these glasses can miss those of real films by about 2 eV either way. Silica's is 9.9 eV against a measured 8.9 (Afanas'ev and Stesmans, 2000), and MgO's barriers on GaN are 2.3 eV for holes and 0.1 for electrons, against a measured 1.2 and 2.8 (Supardan and colleagues, 2019)."], "against_photoemission": "This very pair wasn't compared. In the check's SiO₂ on GaN, the barrier for holes is within 0.1 eV of the median of 2 series of measurements (whose values span 1.2 eV). Nitrogen moves the valence edge, and this design may miss by another amount.", "quench_ps": 13.8, "partly_crystallised": false, "strongest_bragg_peak_of_the_cations": 0.18, "barriers_ev": {"electrons": 1.905, "holes": 1.327}, "r2scan_gap_at_one_k_point_ev": 0.21, "largest_force_left_ev_angstrom": 0.155, "structure_from_learned_potential": {"lattice_angstrom": [[9.567, 5.524, 0.0], [-9.567, 5.524, 0.0], [0.0, 0.0, 48.961]], "sites_fractional": [["Ga", 0.0128, 0.4914, 0.5743], ["Ga", 0.1664, 0.8382, 0.5668], ["Ga", 0.0099, 0.0082, 0.5738], ["Ga", 0.1523, 0.3461, 0.5729], ["Ga", 0.3271, 0.6641, 0.5741], ["Ga", 0.3343, 0.1824, 0.5733], ["Ga", 0.5026, 0.5067, 0.5676], ["Ga", 0.6688, 0.8383, 0.5749], ["Ga", 0.4992, 0.0006, 0.5743], ["Ga", 0.668, 0.3319, 0.5704], ["Ga", 0.8311, 0.6588, 0.5756], ["Ga", 0.8362, 0.1653, 0.5757], ["N", 0.1673, 0.6721, 0.56], ["N", 0.3339, 0.0091, 0.5617], ["N", 0.1675, 0.18, 0.5601], ["N", 0.3326, 0.5039, 0.5591], ["N", 0.4982, 0.8339, 0.5604], ["N", 0.5033, 0.3371, 0.5576], ["N", 0.6751, 0.675, 0.5603], ["N", 0.8383, 0.9991, 0.5611], ["N", 0.6656, 0.1622, 0.5609], ["N", 0.8421, 0.4993, 0.5615], ["N", 0.9956, 0.8316, 0.5613], ["N", 0.9846, 0.3229, 0.5564], ["Ga", 0.1668, 0.6653, 0.5196], ["Ga", 0.3359, 0.003, 0.5199], ["Ga", 0.1664, 0.1691, 0.5204], ["Ga", 0.3319, 0.5001, 0.5195], ["Ga", 0.5001, 0.8331, 0.5207], ["Ga", 0.5001, 0.3331, 0.5187], ["Ga", 0.6694, 0.6698, 0.5201], ["Ga", 0.8341, 0.0008, 0.521], ["Ga", 0.668, 0.1656, 0.5206], ["Ga", 0.8357, 0.5003, 0.5208], ["Ga", 0.9971, 0.833, 0.52], ["Ga", 0.9978, 0.3314, 0.5187], ["N", 0.0, 0.5, 0.5069], ["N", 0.1667, 0.8333, 0.5069], ["N", 0.0, 0.0, 0.5069], ["N", 0.1667, 0.3333, 0.5069], ["N", 0.3333, 0.6667, 0.5069], ["N", 0.3333, 0.1667, 0.5069], ["N", 0.5, 0.5, 0.5069], ["N", 0.6667, 0.8333, 0.5069], ["N", 0.5, 0.0, 0.5069], ["N", 0.6667, 0.3333, 0.5069], ["N", 0.8333, 0.6667, 0.5069], ["N", 0.8333, 0.1667, 0.5069], ["Ga", 0.0, 0.5, 0.467], ["Ga", 0.1667, 0.8333, 0.467], ["Ga", 0.0, 0.0, 0.467], ["Ga", 0.1667, 0.3333, 0.467], ["Ga", 0.3333, 0.6667, 0.467], ["Ga", 0.3333, 0.1667, 0.467], ["Ga", 0.5, 0.5, 0.467], ["Ga", 0.6667, 0.8333, 0.467], ["Ga", 0.5, 0.0, 0.467], ["Ga", 0.6667, 0.3333, 0.467], ["Ga", 0.8333, 0.6667, 0.467], ["Ga", 0.8333, 0.1667, 0.467], ["N", 0.1667, 0.6667, 0.4539], ["N", 0.3333, 1.0, 0.4539], ["N", 0.1667, 0.1667, 0.4539], ["N", 0.3333, 0.5, 0.4539], ["N", 0.5, 0.8333, 0.4539], ["N", 0.5, 0.3333, 0.4539], ["N", 0.6667, 0.6667, 0.4539], ["N", 0.8333, 1.0, 0.4539], ["N", 0.6667, 0.1667, 0.4539], ["N", 0.8333, 0.5, 0.4539], ["N", 0.0, 0.8333, 0.4539], ["N", 1.0, 0.3333, 0.4539], ["Ga", 0.1667, 0.6667, 0.4139], ["Ga", 0.3333, 1.0, 0.4139], ["Ga", 0.1667, 0.1667, 0.4139], ["Ga", 0.3333, 0.5, 0.4139], ["Ga", 0.5, 0.8333, 0.4139], ["Ga", 0.5, 0.3333, 0.4139], ["Ga", 0.6667, 0.6667, 0.4139], ["Ga", 0.8333, 1.0, 0.4139], ["Ga", 0.6667, 0.1667, 0.4139], ["Ga", 0.8333, 0.5, 0.4139], ["Ga", 0.0, 0.8333, 0.4139], ["Ga", 1.0, 0.3333, 0.4139], ["N", 0.0, 0.5, 0.4009], ["N", 0.1667, 0.8333, 0.4009], ["N", 0.0, 0.0, 0.4009], ["N", 0.1667, 0.3333, 0.4009], ["N", 0.3333, 0.6667, 0.4009], ["N", 0.3333, 0.1667, 0.4009], ["N", 0.5, 0.5, 0.4009], ["N", 0.6667, 0.8333, 0.4009], ["N", 0.5, 0.0, 0.4009], ["N", 0.6667, 0.3333, 0.4009], ["N", 0.8333, 0.6667, 0.4009], ["N", 0.8333, 0.1667, 0.4009], ["Ga", 0.0, 0.5, 0.3609], ["Ga", 0.1667, 0.8333, 0.3609], ["Ga", 0.0, 0.0, 0.3609], ["Ga", 0.1667, 0.3333, 0.3609], ["Ga", 0.3333, 0.6667, 0.3609], ["Ga", 0.3333, 0.1667, 0.3609], ["Ga", 0.5, 0.5, 0.3609], ["Ga", 0.6667, 0.8333, 0.3609], ["Ga", 0.5, 0.0, 0.3609], ["Ga", 0.6667, 0.3333, 0.3609], ["Ga", 0.8333, 0.6667, 0.3609], ["Ga", 0.8333, 0.1667, 0.3609], ["N", 0.1667, 0.6667, 0.3478], ["N", 0.3333, 1.0, 0.3478], ["N", 0.1667, 0.1667, 0.3478], ["N", 0.3333, 0.5, 0.3478], ["N", 0.5, 0.8333, 0.3478], ["N", 0.5, 0.3333, 0.3478], ["N", 0.6667, 0.6667, 0.3478], ["N", 0.8333, 1.0, 0.3478], ["N", 0.6667, 0.1667, 0.3478], ["N", 0.8333, 0.5, 0.3478], ["N", 0.0, 0.8333, 0.3478], ["N", 1.0, 0.3333, 0.3478], ["H", 0.3333, 1.0, 0.327], ["H", 0.1667, 0.1667, 0.327], ["H", 0.3333, 0.5, 0.327], ["H", 0.5, 0.8333, 0.327], ["H", 0.6667, 0.6667, 0.327], ["H", 0.6667, 0.1667, 0.327], ["H", 0.8333, 0.5, 0.327], ["H", 0.0, 0.8333, 0.327], ["H", 1.0, 0.3333, 0.327], ["Ga", 0.013, 0.4958, 0.0037], ["Ga", 0.1723, 0.8236, 0.9982], ["Ga", 0.9989, 0.9913, 0.9993], ["Ga", 0.173, 0.3323, 0.0005], ["Ga", 0.3648, 0.6734, 0.9981], ["Ga", 0.3402, 0.162, 0.9952], ["Ga", 0.5094, 0.4996, 0.0077], ["Ga", 0.6572, 0.822, 0.0009], ["Ga", 0.504, 0.998, 0.9993], ["Ga", 0.6749, 0.3307, 0.0075], ["Ga", 0.8465, 0.6629, 0.0017], ["Ga", 0.8421, 0.162, 0.999], ["N", 0.184, 0.6626, 0.0119], ["N", 0.3348, 0.9969, 0.0108], ["N", 0.1717, 0.1625, 0.0101], ["N", 0.3412, 0.4978, 0.0131], ["N", 0.5049, 0.8387, 0.0161], ["N", 0.5051, 0.329, 0.013], ["N", 0.6788, 0.6644, 0.0133], ["N", 0.8306, 0.9904, 0.0124], ["N", 0.6758, 0.1649, 0.0127], ["N", 0.8437, 0.4964, 0.0145], ["N", 0.009, 0.831, 0.0128], ["N", 0.0062, 0.3275, 0.0142], ["Ga", 0.1706, 0.6681, 0.0528], ["Ga", 0.3334, 0.9993, 0.0519], ["Ga", 0.1674, 0.1656, 0.052], ["Ga", 0.3319, 0.5006, 0.054], ["Ga", 0.4997, 0.8339, 0.0544], ["Ga", 0.4983, 0.3304, 0.0546], ["Ga", 0.67, 0.6692, 0.0544], ["Ga", 0.8329, 0.9989, 0.0527], ["Ga", 0.6675, 0.1633, 0.0537], ["Ga", 0.8357, 0.5011, 0.0549], ["Ga", 0.0025, 0.8344, 0.053], ["Ga", 0.0001, 0.3317, 0.0539], ["N", 0.0, 0.5, 0.0661], ["N", 0.1667, 0.8333, 0.0661], ["N", 0.0, 0.0, 0.0661], ["N", 0.1667, 0.3333, 0.0661], ["N", 0.3333, 0.6667, 0.0661], ["N", 0.3333, 0.1667, 0.0661], ["N", 0.5, 0.5, 0.0661], ["N", 0.6667, 0.8333, 0.0661], ["N", 0.5, 0.0, 0.0661], ["N", 0.6667, 0.3333, 0.0661], ["N", 0.8333, 0.6667, 0.0661], ["N", 0.8333, 0.1667, 0.0661], ["Ga", 0.0, 0.5, 0.1061], ["Ga", 0.1667, 0.8333, 0.1061], ["Ga", 0.0, 0.0, 0.1061], ["Ga", 0.1667, 0.3333, 0.1061], ["Ga", 0.3333, 0.6667, 0.1061], ["Ga", 0.3333, 0.1667, 0.1061], ["Ga", 0.5, 0.5, 0.1061], ["Ga", 0.6667, 0.8333, 0.1061], ["Ga", 0.5, 0.0, 0.1061], ["Ga", 0.6667, 0.3333, 0.1061], ["Ga", 0.8333, 0.6667, 0.1061], ["Ga", 0.8333, 0.1667, 0.1061], ["N", 0.1667, 0.6667, 0.1192], ["N", 0.3333, 1.0, 0.1192], ["N", 0.1667, 0.1667, 0.1192], ["N", 0.3333, 0.5, 0.1192], ["N", 0.5, 0.8333, 0.1192], ["N", 0.5, 0.3333, 0.1192], ["N", 0.6667, 0.6667, 0.1192], ["N", 0.8333, 1.0, 0.1192], ["N", 0.6667, 0.1667, 0.1192], ["N", 0.8333, 0.5, 0.1192], ["N", 0.0, 0.8333, 0.1192], ["N", 1.0, 0.3333, 0.1192], ["Ga", 0.1667, 0.6667, 0.1591], ["Ga", 0.3333, 1.0, 0.1591], ["Ga", 0.1667, 0.1667, 0.1591], ["Ga", 0.3333, 0.5, 0.1591], ["Ga", 0.5, 0.8333, 0.1591], ["Ga", 0.5, 0.3333, 0.1591], ["Ga", 0.6667, 0.6667, 0.1591], ["Ga", 0.8333, 1.0, 0.1591], ["Ga", 0.6667, 0.1667, 0.1591], ["Ga", 0.8333, 0.5, 0.1591], ["Ga", 0.0, 0.8333, 0.1591], ["Ga", 1.0, 0.3333, 0.1591], ["N", 0.0, 0.5, 0.1722], ["N", 0.1667, 0.8333, 0.1722], ["N", 0.0, 0.0, 0.1722], ["N", 0.1667, 0.3333, 0.1722], ["N", 0.3333, 0.6667, 0.1722], ["N", 0.3333, 0.1667, 0.1722], ["N", 0.5, 0.5, 0.1722], ["N", 0.6667, 0.8333, 0.1722], ["N", 0.5, 0.0, 0.1722], ["N", 0.6667, 0.3333, 0.1722], ["N", 0.8333, 0.6667, 0.1722], ["N", 0.8333, 0.1667, 0.1722], ["Ga", 0.0, 0.5, 0.2122], ["Ga", 0.1667, 0.8333, 0.2122], ["Ga", 0.0, 0.0, 0.2122], ["Ga", 0.1667, 0.3333, 0.2122], ["Ga", 0.3333, 0.6667, 0.2122], ["Ga", 0.3333, 0.1667, 0.2122], ["Ga", 0.5, 0.5, 0.2122], ["Ga", 0.6667, 0.8333, 0.2122], ["Ga", 0.5, 0.0, 0.2122], ["Ga", 0.6667, 0.3333, 0.2122], ["Ga", 0.8333, 0.6667, 0.2122], ["Ga", 0.8333, 0.1667, 0.2122], ["N", 0.1667, 0.6667, 0.2253], ["N", 0.3333, 1.0, 0.2253], ["N", 0.1667, 0.1667, 0.2253], ["N", 0.3333, 0.5, 0.2253], ["N", 0.5, 0.8333, 0.2253], ["N", 0.5, 0.3333, 0.2253], ["N", 0.6667, 0.6667, 0.2253], ["N", 0.8333, 1.0, 0.2253], ["N", 0.6667, 0.1667, 0.2253], ["N", 0.8333, 0.5, 0.2253], ["N", 0.0, 0.8333, 0.2253], ["N", 1.0, 0.3333, 0.2253], ["H", 0.3333, 1.0, 0.2461], ["H", 0.1667, 0.1667, 0.2461], ["H", 0.3333, 0.5, 0.2461], ["H", 0.5, 0.8333, 0.2461], ["H", 0.6667, 0.6667, 0.2461], ["H", 0.6667, 0.1667, 0.2461], ["H", 0.8333, 0.5, 0.2461], ["H", 0.0, 0.8333, 0.2461], ["H", 1.0, 0.3333, 0.2461], ["O", 0.3916, 0.0311, 0.7449], ["Si", 0.3175, 0.126, 0.6827], ["Si", 0.5142, 0.3721, 0.6177], ["O", 0.3739, 0.7041, 0.6116], ["Si", 0.7665, 0.549, 0.642], ["Ca", 0.4, 0.3747, 0.8661], ["O", 0.5897, 0.4409, 0.6471], ["N", 0.4953, 0.2347, 0.7844], ["O", 0.6479, 0.119, 0.8047], ["Ca", 0.9844, 0.9535, 0.8626], ["Si", 0.0751, 0.2371, 0.8971], ["O", 0.2334, 0.9816, 0.7008], ["O", 0.7085, 0.9057, 0.8393], ["O", 0.4871, 0.9823, 0.6136], ["N", 0.7224, 0.9178, 0.9345], ["N", 0.8785, 0.5426, 0.826], ["O", 0.0886, 0.8135, 0.8133], ["Si", 0.5028, 0.8472, 0.6232], ["N", 0.4387, 0.8998, 0.9376], ["Si", 0.994, 0.626, 0.9511], ["Ca", 0.737, 0.7057, 0.9387], ["O", 0.7725, 0.3599, 0.7738], ["Si", 0.9132, 0.71, 0.7545], ["Ca", 0.2948, 0.6827, 0.6839], ["N", 0.5563, 0.0108, 0.9623], ["O", 0.4873, 0.8246, 0.6574], ["N", 0.8533, 0.1673, 0.6139], ["Si", 0.9342, 0.428, 0.904], ["Si", 0.6615, 0.4151, 0.9001], ["O", 0.501, 0.4347, 0.7252], ["Si", 0.9238, 0.4515, 0.7601], ["N", 0.1906, 0.6086, 0.7255], ["O", 0.9345, 0.3115, 0.8313], ["O", 0.7439, 0.8265, 0.8854], ["Ca", 0.3536, 0.6095, 0.8211], ["O", 0.6492, 0.1297, 0.7507], ["Si", 0.4628, 0.7162, 0.7665], ["O", 0.7553, 0.7054, 0.8373], ["O", 0.9506, 0.9547, 0.962], ["O", 0.6157, 0.4857, 0.9244], ["Si", 0.7892, 0.0161, 0.6305], ["O", 0.1519, 0.2365, 0.6437], ["Si", 0.1853, 0.4918, 0.7478], ["Si", 0.5116, 0.9901, 0.737], ["Ca", 0.6882, 0.4516, 0.6987], ["O", 0.0341, 0.7572, 0.7285], ["O", 0.5953, 0.4275, 0.8297], ["Ca", 0.7642, 0.8595, 0.798], ["O", 0.5028, 0.633, 0.8569], ["O", 0.5133, 0.5077, 0.6051], ["N", 0.0852, 0.6985, 0.6835], ["O", 0.3039, 0.5812, 0.7724], ["O", 0.2986, 0.2074, 0.7467], ["O", 0.1297, 0.7607, 0.9622], ["N", 0.527, 0.7209, 0.9688], ["Si", 0.7469, 0.5514, 0.8418], ["Si", 0.3302, 0.3245, 0.7242], ["O", 0.5491, 0.4987, 0.7797], ["O", 0.9054, 0.4711, 0.7247], ["Si", 0.9503, 0.6357, 0.8845], ["O", 0.0093, 0.2481, 0.6869], ["O", 0.0679, 0.2063, 0.8642], ["O", 0.2424, 0.0613, 0.6532], ["Ca", 0.0912, 0.242, 0.8178], ["N", 0.7646, 0.5443, 0.8766], ["Ca", 0.5034, 0.1229, 0.9279], ["O", 0.705, 0.8411, 0.6862], ["N", 0.3506, 0.237, 0.6115], ["O", 0.7852, 0.6722, 0.664], ["Ca", 0.7248, 0.1175, 0.8446], ["Si", 0.4909, 0.3721, 0.8021], ["O", 0.8561, 0.6259, 0.9642], ["Si", 0.0647, 0.9275, 0.7955], ["O", 0.3446, 0.3513, 0.8161], ["Si", 0.6611, 0.762, 0.8554], ["O", 0.3855, 0.1975, 0.9591], ["Si", 0.5986, 0.558, 0.7485], ["N", 0.6601, 0.8722, 0.6132], ["Ca", 0.9786, 0.368, 0.6406], ["Ca", 0.3131, 0.4844, 0.6253], ["O", 0.8161, 0.4445, 0.6549], ["Si", 0.6166, 0.922, 0.6802], ["Si", 0.0302, 0.3466, 0.9504], ["O", 0.5491, 0.675, 0.7452], ["O", 0.7156, 0.0508, 0.6586], ["Si", 0.5601, 0.8656, 0.9496], ["N", 0.0247, 0.3505, 0.915], ["O", 0.2406, 0.3038, 0.9037], ["O", 0.2492, 0.4043, 0.7325], ["O", 0.2213, 0.0322, 0.7848], ["N", 0.9072, 0.1848, 0.9617], ["N", 0.0236, 0.3745, 0.7602], ["N", 0.5558, 0.9668, 0.706], ["Si", 0.9719, 0.4657, 0.8391], ["O", 0.9703, 0.8877, 0.6897], ["O", 0.0873, 0.0184, 0.6082], ["Si", 0.1994, 0.1315, 0.6288], ["O", 0.0262, 0.793, 0.876], ["O", 0.0141, 0.0111, 0.8162], ["O", 0.5312, 0.7468, 0.7962], ["O", 0.9972, 0.4756, 0.9628], ["O", 0.6218, 0.3199, 0.6072], ["O", 0.1138, 0.5814, 0.8199], ["Si", 0.1643, 0.2993, 0.6755], ["Si", 0.0552, 0.619, 0.7147], ["N", 0.9489, 0.0725, 0.9103], ["N", 0.9901, 0.5059, 0.8726], ["Si", 0.0203, 0.6504, 0.806], ["O", 0.4608, 0.8507, 0.7555], ["N", 0.7593, 0.608, 0.7391], ["O", 0.6973, 0.0519, 0.8875], ["N", 0.9837, 0.6176, 0.7723], ["N", 0.124, 0.4589, 0.6016], ["O", 0.4845, 0.1979, 0.6817], ["O", 0.1836, 0.3825, 0.9624], ["O", 0.2337, 0.4661, 0.6681], ["Si", 0.6399, 0.2067, 0.7804], ["Ca", 0.6052, 0.1807, 0.6445], ["O", 0.8778, 0.9496, 0.6458], ["Si", 0.3521, 0.1219, 0.7651], ["Si", 0.7665, 0.9739, 0.9014], ["Si", 0.893, 0.0418, 0.945], ["O", 0.7589, 0.3398, 0.9083], ["O", 0.5157, 0.2872, 0.889], ["Si", 0.0843, 0.84, 0.697], ["Si", 0.8337, 0.8365, 0.6704], ["Ca", 0.8864, 0.2097, 0.7236], ["N", 0.936, 0.8466, 0.7726], ["Ca", 0.3777, 0.3709, 0.9397], ["N", 0.969, 0.5906, 0.9176], ["N", 0.2718, 0.2514, 0.6928], ["O", 0.8239, 0.6206, 0.6129]]}, "structure_after_r2scan": {"lattice_angstrom": [[9.567, 5.524, 0.0], [-9.567, 5.524, 0.0], [0.0, 0.0, 48.961]], "sites_fractional": [["Ga", 0.0113, 0.4911, 0.5749], ["Ga", 0.1642, 0.8376, 0.5666], ["Ga", 0.0062, 0.0092, 0.5738], ["Ga", 0.1502, 0.3467, 0.5737], ["Ga", 0.3295, 0.6692, 0.5722], ["Ga", 0.3309, 0.1816, 0.5735], ["Ga", 0.4991, 0.5073, 0.5679], ["Ga", 0.6663, 0.8399, 0.5751], ["Ga", 0.4968, 0.0025, 0.574], ["Ga", 0.6648, 0.3331, 0.5709], ["Ga", 0.8282, 0.6588, 0.576], ["Ga", 0.8327, 0.1666, 0.5764], ["N", 0.165, 0.6714, 0.5597], ["N", 0.3314, 0.0092, 0.5613], ["N", 0.1655, 0.1798, 0.5601], ["N", 0.3294, 0.5045, 0.559], ["N", 0.4987, 0.8379, 0.5597], ["N", 0.5002, 0.338, 0.5579], ["N", 0.6723, 0.6751, 0.5606], ["N", 0.8354, 0.0006, 0.5613], ["N", 0.6631, 0.1644, 0.5609], ["N", 0.8397, 0.4997, 0.5619], ["N", 0.9934, 0.8321, 0.5616], ["N", 0.9829, 0.3228, 0.5567], ["Ga", 0.1661, 0.6653, 0.5194], ["Ga", 0.3355, 0.0031, 0.5198], ["Ga", 0.1663, 0.1694, 0.5205], ["Ga", 0.3314, 0.4996, 0.5195], ["Ga", 0.5006, 0.8341, 0.5203], ["Ga", 0.4999, 0.3332, 0.5189], ["Ga", 0.6691, 0.6698, 0.5204], ["Ga", 0.8336, 0.0012, 0.5212], ["Ga", 0.6678, 0.1661, 0.5207], ["Ga", 0.8355, 0.5002, 0.5211], ["Ga", 0.9966, 0.833, 0.5201], ["Ga", 0.9976, 0.3312, 0.5189], ["N", 0.0, 0.5, 0.5069], ["N", 0.1667, 0.8333, 0.5069], ["N", 0.0, 0.0, 0.5069], ["N", 0.1667, 0.3333, 0.5069], ["N", 0.3333, 0.6667, 0.5069], ["N", 0.3333, 0.1667, 0.5069], ["N", 0.5, 0.5, 0.5069], ["N", 0.6667, 0.8333, 0.5069], ["N", 0.5, 0.0, 0.5069], ["N", 0.6667, 0.3333, 0.5069], ["N", 0.8333, 0.6667, 0.5069], ["N", 0.8333, 0.1667, 0.5069], ["Ga", 0.0, 0.5, 0.467], ["Ga", 0.1667, 0.8333, 0.467], ["Ga", 0.0, 0.0, 0.467], ["Ga", 0.1667, 0.3333, 0.467], ["Ga", 0.3333, 0.6667, 0.467], ["Ga", 0.3333, 0.1667, 0.467], ["Ga", 0.5, 0.5, 0.467], ["Ga", 0.6667, 0.8333, 0.467], ["Ga", 0.5, 0.0, 0.467], ["Ga", 0.6667, 0.3333, 0.467], ["Ga", 0.8333, 0.6667, 0.467], ["Ga", 0.8333, 0.1667, 0.467], ["N", 0.1667, 0.6667, 0.4539], ["N", 0.3333, 1.0, 0.4539], ["N", 0.1667, 0.1667, 0.4539], ["N", 0.3333, 0.5, 0.4539], ["N", 0.5, 0.8333, 0.4539], ["N", 0.5, 0.3333, 0.4539], ["N", 0.6667, 0.6667, 0.4539], ["N", 0.8333, 1.0, 0.4539], ["N", 0.6667, 0.1667, 0.4539], ["N", 0.8333, 0.5, 0.4539], ["N", 0.0, 0.8333, 0.4539], ["N", 1.0, 0.3333, 0.4539], ["Ga", 0.1667, 0.6667, 0.4139], ["Ga", 0.3333, 1.0, 0.4139], ["Ga", 0.1667, 0.1667, 0.4139], ["Ga", 0.3333, 0.5, 0.4139], ["Ga", 0.5, 0.8333, 0.4139], ["Ga", 0.5, 0.3333, 0.4139], ["Ga", 0.6667, 0.6667, 0.4139], ["Ga", 0.8333, 1.0, 0.4139], ["Ga", 0.6667, 0.1667, 0.4139], ["Ga", 0.8333, 0.5, 0.4139], ["Ga", 0.0, 0.8333, 0.4139], ["Ga", 1.0, 0.3333, 0.4139], ["N", 0.0, 0.5, 0.4009], ["N", 0.1667, 0.8333, 0.4009], ["N", 0.0, 0.0, 0.4009], ["N", 0.1667, 0.3333, 0.4009], ["N", 0.3333, 0.6667, 0.4009], ["N", 0.3333, 0.1667, 0.4009], ["N", 0.5, 0.5, 0.4009], ["N", 0.6667, 0.8333, 0.4009], ["N", 0.5, 0.0, 0.4009], ["N", 0.6667, 0.3333, 0.4009], ["N", 0.8333, 0.6667, 0.4009], ["N", 0.8333, 0.1667, 0.4009], ["Ga", 0.0, 0.5, 0.3609], ["Ga", 0.1667, 0.8333, 0.3609], ["Ga", 0.0, 0.0, 0.3609], ["Ga", 0.1667, 0.3333, 0.3609], ["Ga", 0.3333, 0.6667, 0.3609], ["Ga", 0.3333, 0.1667, 0.3609], ["Ga", 0.5, 0.5, 0.3609], ["Ga", 0.6667, 0.8333, 0.3609], ["Ga", 0.5, 0.0, 0.3609], ["Ga", 0.6667, 0.3333, 0.3609], ["Ga", 0.8333, 0.6667, 0.3609], ["Ga", 0.8333, 0.1667, 0.3609], ["N", 0.1667, 0.6667, 0.3478], ["N", 0.3333, 1.0, 0.3478], ["N", 0.1667, 0.1667, 0.3478], ["N", 0.3333, 0.5, 0.3478], ["N", 0.5, 0.8333, 0.3478], ["N", 0.5, 0.3333, 0.3478], ["N", 0.6667, 0.6667, 0.3478], ["N", 0.8333, 1.0, 0.3478], ["N", 0.6667, 0.1667, 0.3478], ["N", 0.8333, 0.5, 0.3478], ["N", 0.0, 0.8333, 0.3478], ["N", 1.0, 0.3333, 0.3478], ["H", 0.3333, 1.0, 0.327], ["H", 0.1667, 0.1667, 0.327], ["H", 0.3333, 0.5, 0.327], ["H", 0.5, 0.8333, 0.327], ["H", 0.6667, 0.6667, 0.327], ["H", 0.6667, 0.1667, 0.327], ["H", 0.8333, 0.5, 0.327], ["H", 0.0, 0.8333, 0.327], ["H", 1.0, 0.3333, 0.327], ["Ga", 0.007, 0.4959, 0.0032], ["Ga", 0.1654, 0.822, 0.9979], ["Ga", 0.9944, 0.9922, 0.9991], ["Ga", 0.1716, 0.337, 0.0004], ["Ga", 0.361, 0.6717, 0.9986], ["Ga", 0.3371, 0.1619, 0.9962], ["Ga", 0.5031, 0.4915, 0.9937], ["Ga", 0.6512, 0.8198, 0.0018], ["Ga", 0.5, 0.9987, 0.9997], ["Ga", 0.668, 0.331, 0.0067], ["Ga", 0.8366, 0.6626, 0.0017], ["Ga", 0.8374, 0.1616, 0.9991], ["N", 0.1784, 0.6624, 0.0118], ["N", 0.3284, 0.9929, 0.0113], ["N", 0.166, 0.1632, 0.0104], ["N", 0.3386, 0.4983, 0.0129], ["N", 0.5003, 0.8396, 0.0167], ["N", 0.4986, 0.3238, 0.0137], ["N", 0.6706, 0.6619, 0.013], ["N", 0.8268, 0.9912, 0.0126], ["N", 0.6731, 0.1659, 0.0128], ["N", 0.8395, 0.4974, 0.0143], ["N", 0.0038, 0.8308, 0.0126], ["N", 0.0013, 0.3281, 0.0139], ["Ga", 0.1708, 0.6679, 0.0523], ["Ga", 0.3324, 0.9994, 0.0517], ["Ga", 0.1672, 0.1663, 0.0517], ["Ga", 0.3347, 0.5007, 0.0523], ["Ga", 0.4994, 0.8338, 0.0546], ["Ga", 0.4974, 0.3329, 0.053], ["Ga", 0.6659, 0.6651, 0.0526], ["Ga", 0.8319, 0.9982, 0.0526], ["Ga", 0.6672, 0.1643, 0.0532], ["Ga", 0.8347, 0.5008, 0.0543], ["Ga", 0.0013, 0.8339, 0.0526], ["Ga", 0.0004, 0.332, 0.0535], ["N", 0.0, 0.5, 0.0661], ["N", 0.1667, 0.8333, 0.0661], ["N", 0.0, 0.0, 0.0661], ["N", 0.1667, 0.3333, 0.0661], ["N", 0.3333, 0.6667, 0.0661], ["N", 0.3333, 0.1667, 0.0661], ["N", 0.5, 0.5, 0.0661], ["N", 0.6667, 0.8333, 0.0661], ["N", 0.5, 0.0, 0.0661], ["N", 0.6667, 0.3333, 0.0661], ["N", 0.8333, 0.6667, 0.0661], ["N", 0.8333, 0.1667, 0.0661], ["Ga", 0.0, 0.5, 0.1061], ["Ga", 0.1667, 0.8333, 0.1061], ["Ga", 0.0, 0.0, 0.1061], ["Ga", 0.1667, 0.3333, 0.1061], ["Ga", 0.3333, 0.6667, 0.1061], ["Ga", 0.3333, 0.1667, 0.1061], ["Ga", 0.5, 0.5, 0.1061], ["Ga", 0.6667, 0.8333, 0.1061], ["Ga", 0.5, 0.0, 0.1061], ["Ga", 0.6667, 0.3333, 0.1061], ["Ga", 0.8333, 0.6667, 0.1061], ["Ga", 0.8333, 0.1667, 0.1061], ["N", 0.1667, 0.6667, 0.1192], ["N", 0.3333, 1.0, 0.1192], ["N", 0.1667, 0.1667, 0.1192], ["N", 0.3333, 0.5, 0.1192], ["N", 0.5, 0.8333, 0.1192], ["N", 0.5, 0.3333, 0.1192], ["N", 0.6667, 0.6667, 0.1192], ["N", 0.8333, 1.0, 0.1192], ["N", 0.6667, 0.1667, 0.1192], ["N", 0.8333, 0.5, 0.1192], ["N", 0.0, 0.8333, 0.1192], ["N", 1.0, 0.3333, 0.1192], ["Ga", 0.1667, 0.6667, 0.1591], ["Ga", 0.3333, 1.0, 0.1591], ["Ga", 0.1667, 0.1667, 0.1591], ["Ga", 0.3333, 0.5, 0.1591], ["Ga", 0.5, 0.8333, 0.1591], ["Ga", 0.5, 0.3333, 0.1591], ["Ga", 0.6667, 0.6667, 0.1591], ["Ga", 0.8333, 1.0, 0.1591], ["Ga", 0.6667, 0.1667, 0.1591], ["Ga", 0.8333, 0.5, 0.1591], ["Ga", 0.0, 0.8333, 0.1591], ["Ga", 1.0, 0.3333, 0.1591], ["N", 0.0, 0.5, 0.1722], ["N", 0.1667, 0.8333, 0.1722], ["N", 0.0, 0.0, 0.1722], ["N", 0.1667, 0.3333, 0.1722], ["N", 0.3333, 0.6667, 0.1722], ["N", 0.3333, 0.1667, 0.1722], ["N", 0.5, 0.5, 0.1722], ["N", 0.6667, 0.8333, 0.1722], ["N", 0.5, 0.0, 0.1722], ["N", 0.6667, 0.3333, 0.1722], ["N", 0.8333, 0.6667, 0.1722], ["N", 0.8333, 0.1667, 0.1722], ["Ga", 0.0, 0.5, 0.2122], ["Ga", 0.1667, 0.8333, 0.2122], ["Ga", 0.0, 0.0, 0.2122], ["Ga", 0.1667, 0.3333, 0.2122], ["Ga", 0.3333, 0.6667, 0.2122], ["Ga", 0.3333, 0.1667, 0.2122], ["Ga", 0.5, 0.5, 0.2122], ["Ga", 0.6667, 0.8333, 0.2122], ["Ga", 0.5, 0.0, 0.2122], ["Ga", 0.6667, 0.3333, 0.2122], ["Ga", 0.8333, 0.6667, 0.2122], ["Ga", 0.8333, 0.1667, 0.2122], ["N", 0.1667, 0.6667, 0.2253], ["N", 0.3333, 1.0, 0.2253], ["N", 0.1667, 0.1667, 0.2253], ["N", 0.3333, 0.5, 0.2253], ["N", 0.5, 0.8333, 0.2253], ["N", 0.5, 0.3333, 0.2253], ["N", 0.6667, 0.6667, 0.2253], ["N", 0.8333, 1.0, 0.2253], ["N", 0.6667, 0.1667, 0.2253], ["N", 0.8333, 0.5, 0.2253], ["N", 0.0, 0.8333, 0.2253], ["N", 1.0, 0.3333, 0.2253], ["H", 0.3333, 1.0, 0.2461], ["H", 0.1667, 0.1667, 0.2461], ["H", 0.3333, 0.5, 0.2461], ["H", 0.5, 0.8333, 0.2461], ["H", 0.6667, 0.6667, 0.2461], ["H", 0.6667, 0.1667, 0.2461], ["H", 0.8333, 0.5, 0.2461], ["H", 0.0, 0.8333, 0.2461], ["H", 1.0, 0.3333, 0.2461], ["O", 0.3639, 0.0174, 0.7449], ["Si", 0.2952, 0.125, 0.6835], ["Si", 0.503, 0.3705, 0.6178], ["O", 0.3622, 0.7053, 0.6096], ["Si", 0.7543, 0.5475, 0.6426], ["Ca", 0.3751, 0.363, 0.8657], ["O", 0.5762, 0.4381, 0.6475], ["N", 0.4698, 0.2132, 0.7854], ["O", 0.6459, 0.1037, 0.8006], ["Ca", 0.9589, 0.9463, 0.8612], ["Si", 0.0552, 0.2316, 0.8965], ["O", 0.2108, 0.9813, 0.7016], ["O", 0.6776, 0.9033, 0.838], ["O", 0.476, 0.9819, 0.6133], ["N", 0.7066, 0.9107, 0.934], ["N", 0.8484, 0.5351, 0.8258], ["O", 0.0411, 0.8092, 0.814], ["Si", 0.4897, 0.8451, 0.6223], ["N", 0.4207, 0.8971, 0.9397], ["Si", 0.9743, 0.6208, 0.9508], ["Ca", 0.6752, 0.6657, 0.9442], ["O", 0.74, 0.3517, 0.7722], ["Si", 0.8811, 0.7086, 0.754], ["Ca", 0.2829, 0.6937, 0.6867], ["N", 0.545, 0.0148, 0.9623], ["O", 0.4673, 0.8141, 0.6559], ["N", 0.837, 0.1673, 0.6148], ["Si", 0.9144, 0.423, 0.9035], ["Si", 0.6369, 0.4007, 0.898], ["O", 0.4715, 0.4242, 0.7259], ["Si", 0.8946, 0.4508, 0.7605], ["N", 0.1632, 0.6012, 0.7264], ["O", 0.911, 0.3116, 0.8309], ["O", 0.7245, 0.8247, 0.8832], ["Ca", 0.33, 0.6295, 0.8238], ["O", 0.6243, 0.1206, 0.7478], ["Si", 0.4349, 0.707, 0.7672], ["O", 0.7276, 0.6996, 0.8364], ["O", 0.9424, 0.9579, 0.9623], ["O", 0.582, 0.4609, 0.9222], ["Si", 0.7736, 0.0157, 0.6311], ["O", 0.1503, 0.2505, 0.6438], ["Si", 0.1574, 0.4868, 0.7494], ["Si", 0.4832, 0.9778, 0.7359], ["Ca", 0.6575, 0.4422, 0.6989], ["O", 0.0083, 0.7544, 0.7289], ["O", 0.569, 0.4185, 0.8296], ["Ca", 0.7354, 0.8945, 0.7953], ["O", 0.4776, 0.6333, 0.8563], ["O", 0.501, 0.5057, 0.6055], ["N", 0.068, 0.6998, 0.6845], ["O", 0.2748, 0.5778, 0.7738], ["O", 0.2739, 0.1976, 0.7481], ["O", 0.1109, 0.7522, 0.9626], ["N", 0.519, 0.7313, 0.9699], ["Si", 0.7189, 0.5467, 0.8416], ["Si", 0.3014, 0.3157, 0.7261], ["O", 0.5208, 0.4802, 0.7795], ["O", 0.8804, 0.4688, 0.7246], ["Si", 0.9245, 0.6307, 0.8847], ["O", 0.9971, 0.263, 0.6849], ["O", 0.0454, 0.2045, 0.8635], ["O", 0.2201, 0.0618, 0.654], ["Ca", 0.0712, 0.2457, 0.8181], ["N", 0.7398, 0.5376, 0.876], ["Ca", 0.4789, 0.1149, 0.9282], ["O", 0.6811, 0.8338, 0.6862], ["N", 0.3417, 0.2317, 0.6119], ["O", 0.7679, 0.6712, 0.6638], ["Ca", 0.6987, 0.1195, 0.845], ["Si", 0.4647, 0.355, 0.8022], ["O", 0.8379, 0.6216, 0.9641], ["Si", 0.0285, 0.9247, 0.7944], ["O", 0.3167, 0.3254, 0.8158], ["Si", 0.637, 0.7602, 0.8538], ["O", 0.3608, 0.1752, 0.9594], ["Si", 0.5695, 0.5472, 0.749], ["N", 0.6485, 0.8715, 0.6132], ["Ca", 0.9644, 0.3666, 0.6412], ["Ca", 0.3071, 0.4957, 0.627], ["O", 0.801, 0.4424, 0.6562], ["Si", 0.5901, 0.9114, 0.6796], ["Si", 0.013, 0.3411, 0.9499], ["O", 0.5159, 0.6608, 0.7459], ["O", 0.6919, 0.0447, 0.6591], ["Si", 0.5494, 0.87, 0.9501], ["N", 0.0064, 0.3464, 0.9144], ["O", 0.2197, 0.2938, 0.9028], ["O", 0.2168, 0.3914, 0.7353], ["O", 0.1897, 0.0128, 0.7841], ["N", 0.8908, 0.1793, 0.9611], ["N", 0.9952, 0.3752, 0.7616], ["N", 0.5077, 0.9378, 0.7044], ["Si", 0.9467, 0.4651, 0.8389], ["O", 0.9473, 0.884, 0.6907], ["O", 0.0697, 0.0263, 0.6092], ["Si", 0.1875, 0.1372, 0.629], ["O", 0.0006, 0.7874, 0.8756], ["O", 0.9845, 0.0159, 0.8142], ["O", 0.5059, 0.7399, 0.7967], ["O", 0.9798, 0.4699, 0.9624], ["O", 0.6131, 0.3206, 0.6076], ["O", 0.0877, 0.587, 0.8198], ["Si", 0.1552, 0.3091, 0.6758], ["Si", 0.0313, 0.6169, 0.7151], ["N", 0.9312, 0.067, 0.9097], ["N", 0.9673, 0.5036, 0.8722], ["Si", 0.9864, 0.6486, 0.8062], ["O", 0.4419, 0.8459, 0.7561], ["N", 0.7296, 0.6019, 0.7384], ["O", 0.6827, 0.0484, 0.887], ["N", 0.9494, 0.6161, 0.7725], ["N", 0.1132, 0.4519, 0.6028], ["O", 0.4628, 0.1958, 0.6825], ["O", 0.1655, 0.3765, 0.962], ["O", 0.2348, 0.4774, 0.6702], ["Si", 0.6181, 0.1924, 0.7787], ["Ca", 0.586, 0.1773, 0.6448], ["O", 0.8613, 0.9513, 0.6471], ["Si", 0.3246, 0.1064, 0.7657], ["Si", 0.7494, 0.9677, 0.9009], ["Si", 0.8781, 0.0355, 0.9445], ["O", 0.7393, 0.333, 0.9071], ["O", 0.4979, 0.2719, 0.8848], ["Si", 0.0629, 0.8388, 0.6977], ["Si", 0.8134, 0.8338, 0.6709], ["Ca", 0.8774, 0.234, 0.7223], ["N", 0.8999, 0.8469, 0.7713], ["Ca", 0.3526, 0.3494, 0.9406], ["N", 0.9489, 0.5843, 0.9173], ["N", 0.247, 0.2473, 0.6943], ["O", 0.8144, 0.618, 0.6135]]}, "definitions": "The barrier for holes is the channel's valence edge less the insulator's, and that for electrons is the insulator's conduction edge less the channel's. By our own rule, the glass's valence edge passes over one filled level for every 20 anions, which in oxides usually puts it 0.2 to 0.7 eV under the highest, and with nitrogen can put it further. Its conduction edge passes over up to as many empty levels that are spread over fewer than ten atoms.", "run_times": ["r²SCAN and HSE06 on the channel's crystal (4 atoms): 11 s on 16 vCPUs (Intel Xeon).", "melt, quench and vibrations of the glass with PET-MAD, 6 runs (124 atoms): 1,446 to 1,558 s each on 4 vCPUs (Intel Xeon).", "r²SCAN relaxation of the glass in the DFT code, 6 runs (124 atoms): 259 to 602 s each on 16 vCPUs (Intel Xeon).", "levels of the glass in the DFT code, once with HSE06 and twice with dielectric-dependent PBE0, 6 runs (124 atoms): 374 to 1,084 s each on 16 vCPUs (Intel Xeon).", "melt and quench of the insulator on the channel with PET-MAD, 10 runs (300 atoms): 548 to 1,594 s each on 16 vCPUs (AMD EPYC, Intel Xeon).", "r²SCAN relaxation of the stack in the DFT code, 10 runs (390 atoms): 411 to 1,501 s each on 16 vCPUs (Intel Xeon)."]}